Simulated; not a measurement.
{"formula": "Zn3Mn9O16", "space_group": "P-4m2", "property": "dielectric response", "method": {"name": "r²SCAN+U (U = 1.7 eV on Mn) finite displacements for the vibrations and the Born charges, by forces and Berry phases, and HSE06 perturbation theory for the electronic permittivity, at 0 K, in its magnetic order and averaged over that order's domains", "program": "dft", "known_error": "In our tests of this method on magnetic insulators in which HSE06 gave a value, most of them with a U, the electronic permittivity was typically 5% from the measured one (12 crystals, whose mean errors reached 10%), and the static one typically 7% (15, many measured at room temperature, whose mean errors reached 21%)."}, "notes": ["Perturbation theory here doesn't take r²SCAN with spin, so the electronic permittivity is HSE06's, on the same structure.", "The indices and the reflectance, at normal incidence, hold well below the gap and above the vibrations, and the polarisability is by Clausius and Mossotti's relation. A single permittivity is a mean over directions, and the single index and the reflectance follow from the mean electronic permittivity. The principal indices are listed lowest first, and the birefringence is their spread.", "Tensors have x along a and y in the plane of a and b, and a Born tensor is that of the atom at its site's listed position, with a row for each direction of the field. An element's sites are numbered in the structure's order.", "The listed frequencies are harmonic, at Γ and transverse, with each degenerate set given once. Stability away from Γ wasn't calculated.", "The static permittivity is for a cell that keeps its shape, so it leaves out any part from a piezoelectric strain.", "The remaining notes are on the crystal's structure and ground state.", "In our tests on oxides, the gap in r²SCAN with a U missed measured ones by 0.5 eV on average, and was about as often too wide as too narrow.", "r²SCAN+U can choose the wrong magnetic order, or give one to a crystal that really has none."], "caution": "Some of these results are doubtful; see the notes after them.", "values": {"static_permittivity": 10.8, "electronic_permittivity": 4.58, "ionic_permittivity": 6.2, "refractive_index": 2.14, "principal_refractive_indices": [1.964, 2.225, 2.225], "birefringence": 0.261, "reflectance_below_the_gap": 0.132, "electronic_polarisability_Å3_per_formula_unit": 39.9, "static_permittivity_tensor": [[10.7, 0, 0], [0, 10.7, 0], [0, 0, 11.0]], "electronic_permittivity_tensor": [[4.95, 0, 0], [0, 4.95, 0], [0, 0, 3.86]], "born_charges_e": [{"site": "Zn1", "mean": 2.36, "tensor": [[2.47, 0, 0], [0, 2.47, 0], [0, 0, 2.15]]}, {"site": "Zn2", "mean": 2.37, "tensor": [[2.48, 0, 0], [0, 2.45, 0], [0, 0, 2.18]]}, {"site": "Mn1", "mean": 2.32, "tensor": [[2.37, 0, 0], [0, 2.37, 0], [0, 0, 2.21]]}, {"site": "Mn2", "mean": 2.98, "tensor": [[4.46, 0, -0.62], [0, 2.14, 0], [-0.26, 0, 2.34]]}, {"site": "Mn3", "mean": 2.98, "tensor": [[4.4, 0, 0.58], [0, 2.17, 0], [0.23, 0, 2.37]]}, {"site": "O1", "mean": -2.11, "tensor": [[-2.05, 0, -0.15], [0, -2.57, 0], [-0.19, 0, -1.72]]}, {"site": "O2", "mean": -2.08, "tensor": [[-2.04, 0, -0.17], [0, -2.48, 0], [-0.18, 0, -1.72]]}, {"site": "O3", "mean": -2.04, "tensor": [[-1.95, 0, 0.16], [0, -2.44, 0], [0.15, 0, -1.73]]}, {"site": "O4", "mean": -2.08, "tensor": [[-2.03, 0, 0.17], [0, -2.49, 0], [0.2, 0, -1.73]]}], "infrared_active_frequencies_cm-1": [94, 110, 128, 162, 163, 167, 170, 174, 187, 193, 194, 238, 254, 289, 296, 303, 344, 363, 366, 370, 374, 387, 469, 475, 482, 500, 503, 563, 577, 597, 610, 614, 621, 631, 653], "permittivity_that_each_adds": [0.01, 0.01, 0.09, 0.11, 0.24, 0.01, 0.0, 0.02, 0.02, 0.0, 0.02, 0.0, 0.53, 2.1, 0.0, 0.0, 0.01, 0.0, 0.08, 0.0, 0.01, 0.18, 0.0, 0.01, 0.04, 2.23, 0.01, 0.0, 0.0, 0.04, 0.41, 0.01, 0.0, 0.0, 0.0], "other_optical_frequencies_cm-1": [165, 178, 211, 221, 252, 255, 278, 318, 338, 366, 371, 371, 380, 388, 389, 459, 471, 476, 502, 504, 526, 619, 646, 654, 665], "highest_polar_longitudinal_frequency_cm-1": 721}, "structure": {"cell": {"a": 5.735, "c": 9.323}, "sites": [["Zn", "1a", 0, 0, 0], ["Zn", "2g", 0, 0.5, 0.2489], ["Mn", "1c", 0.5, 0.5, 0.5], ["Mn", "4j", 0.2489, 0, 0.3721], ["Mn", "4k", 0.2496, 0.5, 0.8763], ["O", "4j", 0.2271, 0, 0.6207], ["O", "4j", 0.2738, 0, 0.1278], ["O", "4k", 0.2222, 0.5, 0.635], ["O", "4k", 0.2742, 0.5, 0.1204]], "relaxed_in": "r²SCAN+U (U = 1.7 eV on Mn)", "starting_structure": "a calculated one from the Materials Project"}, "ground_state": {"method": "r²SCAN+U", "program": "dft", "energy_above_hull_meV_per_atom": 0, "magnetic_order": "ferrimagnetic", "kind_of_order_is_decided_in_this_method": false}, "notes_on_the_results": {"notes": ["Of the 6.20 that the ions add to the mean permittivity, 2.22 comes from the vibration at 500 cm⁻¹ (kinetic energy 68% O and 32% Mn), 2.10 from that at 289 cm⁻¹ (73% O and 23% Mn) and 0.53 from that at 254 cm⁻¹ (49% Mn, 39% O and 12% Zn). The lowest vibration that adds 0.1 or more is at 162 cm⁻¹ (69% Zn and 25% Mn), and adds 0.11. The polar vibrations' mean frequency, weighted by what each adds and taken over inverse squares, is 304 cm⁻¹.", "The lowest optical vibration's kinetic energy is 49% Mn, 33% Zn and 18% O, and the highest one's 99% O.", "Where the gap without exact exchange is narrow or closed, as it is here, HSE06's electronic permittivity can be far off.", "For comparison, the crystal was relaxed again and calculated wholly in PBEsol, with a U of 3.9 eV on Mn. Its volume there is the same. Its gap on the k-mesh is then 1.21 eV. That gives a mean electronic permittivity of 5.69 and a static one of 11.7, with the lowest vibration at 91 cm⁻¹. That relaxation, and any run in PBEsol with phonons or Berry phases, count in this record's times, but not in its values.", "The remaining notes are on the crystal's structure and ground state.", "The magnetic order is undecided, since most of the net moment is that of Mn spins, alone or in chains or layers, on which the other spins' couplings largely cancel, and no order was obtained that differs only in that these alternate.", "In its magnetic order, a distortion strains the crystal by up to 0.4% and shifts atoms by up to 0.01 Å, which is averaged out in the structure that is given."]}, "run_times": {"this_property": ["r²SCAN+U finite-difference Γ-point phonons with their ground state (28 atoms, 72 k-points, spin-polarised): 42 min on 16 vCPUs (Intel Xeon).", "r²SCAN+U single point with Berry-phase polarisation, 87 runs (28 atoms, 196 k-points, spin-polarised): 62 s to 4.2 min each on 16 vCPUs, summing to 3.6 h.", "HSE06 single point (28 atoms, 30 k-points, spin-polarised): 13 min on 16 vCPUs (Intel Xeon).", "HSE06 DFPT permittivity and Born charges with their ground state (28 atoms, 30 k-points, further k-points of its own for the field's response, spin-polarised): 21 min on 32 vCPUs (Intel Xeon).", "PBEsol+U single point, 2 runs (28 atoms, 30 k-points, spin-polarised): 40 to 43 s each on 4 vCPUs (Intel Xeon).", "PBEsol+U single point (28 atoms, 128 k-points, spin-polarised): 42 s on 16 vCPUs (Intel Xeon).", "PBEsol+U search for the lowest filling of the orbitals (28 atoms, 8 k-points, spin-polarised, light settings): 32 s on 4 vCPUs (Intel Xeon).", "PBEsol+U relaxation (28 atoms, 30 k-points, spin-polarised, 5 steps): 38 s on 16 vCPUs (Intel Xeon).", "PBEsol+U single point with band energies, 2 runs (28 atoms, 128 k-points, spin-polarised): 51 s (bands at 26 k-points) and 72 s (bands at 77 k-points) on 16 vCPUs (Intel Xeon).", "PBEsol+U DFPT Γ-point phonons, permittivity and Born charges with their ground state (28 atoms, 72 k-points, further k-points of its own for the field's response, spin-polarised): 10 min on 16 vCPUs (Intel Xeon).", "Together these used 88 vCPU-hours."]}}